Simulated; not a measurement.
{"formula": "ScHf3Pt12", "space_group": "P4/mmm", "property": "relaxed structure and formation energy", "method": {"name": "r²SCAN", "program": "our DFT code", "known_error": "On alloys and other crystals with few anions or none in our tests, it missed measured formation enthalpies by 0.05 eV per atom and volumes by 1.5% on average. Its competing phases and elements may have used any of our builds. Put on one zero, their energies agreed within 0.13 meV per atom in nine of ten, but about one magnetic run in fifty ended in another state."}, "notes": ["A learned potential took the relaxation's first steps, and DFT finished it. No distortion of lower symmetry was looked for, except any that an order of spins or orbitals brings, so the crystal may be unstable against one.", "The values with spin–orbit coupling rest on a further run, with no atom moved. All the others leave it out. In our tests on six compounds, our DFT code and VASP differed by 0.01 eV per atom on average in the coupling's effect on the formation energy.", "The hull is built from a list of measured and predicted phases of these elements, in the same method. Most of those were relaxed by a learned potential and then loosely by DFT, which in a few left the potential's cell as it was.", "In our tests the cohesive energies of 22 transition metals missed by 0.4 eV per atom on average, and a compound carries its elements' errors in proportion.", "The states at the Fermi level are averaged over about 0.1 eV.", "A label such as Hf1 counts that element's sites, in the structure's order.", "The formation energy is relative to hcp Sc (ferromagnetic in r²SCAN, unlike the real metal; the moments lower that metal by about 40 meV per Sc atom), hcp Hf and fcc Pt.", "Our list of phases has no other structure of this formula, so none was compared."], "values": {"formation_energy_eV_per_atom": -1.156, "energy_above_hull_meV_per_atom": 0, "cohesive_energy_eV_per_atom": 6.86, "band_gap_eV": 0.0, "states_at_fermi_level_per_eV_per_atom": 0.27, "unenhanced_sommerfeld_coefficient_mJ_per_K2_per_mol_of_atoms": 0.64, "density_g_per_cm3": 18.96, "volume_Å3_per_atom": 16.0, "magnetic_order": "none", "formation_energy_with_spin_orbit_eV_per_atom": -1.126, "band_gap_with_spin_orbit_eV": 0.0, "states_at_fermi_level_with_spin_orbit_per_eV_per_atom": 0.27, "dimensions_of_bonding": 3, "is_polar": false, "nearest_neighbours_Å": {"Hf–Pt": 2.79, "Pt–Pt": 2.82, "Sc–Pt": 2.83}, "neighbours": {"Sc": "12 Pt at 2.83 Å [cuboctahedron]", "Hf1 and Hf2": "12 Pt at 2.79 to 2.86 Å [cuboctahedron]", "Pt1": "4 Sc at 2.83 Å and 8 Pt at 2.83 Å [cuboctahedron]", "Pt2, Pt3 and Pt5": "8 Pt at 2.82 to 2.83 Å and 4 Hf at 2.83 to 2.86 Å [cuboctahedron]", "Pt4": "2 Hf at 2.79 Å, 8 Pt at 2.83 Å and 2 Sc at 2.83 Å [cuboctahedron]"}, "shortest_distances_of_other_pairs_Å": {"Sc–Hf": 3.95}, "lowest_mixture_of_other_formulas": [{"formula": "ScHf2Pt9", "space_group": "P4/mmm", "share_of_atoms": 0.75, "formation_energy_eV_per_atom": -1.156, "structure_is_from": "Alexandria"}, {"formula": "HfPt3", "space_group": "P6_3/mmc", "share_of_atoms": 0.25, "formation_energy_eV_per_atom": -1.15, "structure_is_from": "the Materials Project"}], "energy_above_that_mixture_meV_per_atom": -1}, "structure": {"cell": {"a": 4.001, "c": 15.989}, "sites": [["Sc", "1a", 0, 0, 0], ["Hf", "1b", 0, 0, 0.5], ["Hf", "2g", 0, 0, 0.2472], ["Pt", "1c", 0.5, 0.5, 0], ["Pt", "1d", 0.5, 0.5, 0.5], ["Pt", "2h", 0.5, 0.5, 0.2505], ["Pt", "4i", 0, 0.5, 0.1254], ["Pt", "4i", 0, 0.5, 0.3751]], "relaxed_in": "r²SCAN", "before_relaxation": {"source": "a calculated one from the Alexandria database", "space_group": "P4/mmm", "cell": {"a": 4.023, "c": 16.133}, "sites": [["Sc", "1a", 0, 0, 0], ["Hf", "1b", 0, 0, 0.5], ["Hf", "2g", 0, 0, 0.2474], ["Pt", "1c", 0.5, 0.5, 0], ["Pt", "1d", 0.5, 0.5, 0.5], ["Pt", "2h", 0.5, 0.5, 0.2509], ["Pt", "4i", 0, 0.5, 0.1259], ["Pt", "4i", 0, 0.5, 0.3753]]}}, "notes_on_the_results": {"notes": ["The relaxed crystal is itself among the listed phases, one from Alexandria.", "No lower state came from starting with parallel spins."]}, "run_times": {"relaxation_and_ground_state": ["The learned potential PET-MAD, first guess at the structure, which DFT may not use (16 atoms): 13 s on 4 vCPUs (AMD EPYC).", "Our DFT code, r²SCAN single point, 2 runs (16 atoms): 17 s (32 k-points, spin-polarised) and 22 s (243 k-points, light settings) on 4 vCPUs (Intel Xeon).", "Our DFT code, r²SCAN single point, 3 runs (16 atoms): from 18 s (243 k-points, spin-polarised, light settings) to 27 s (864 k-points) on 16 vCPUs (Intel Xeon), summing to 70 s.", "Our DFT code, r²SCAN relaxation, 2 runs (16 atoms, 4 steps): 25 s (243 k-points) and 53 s (864 k-points) on 16 vCPUs (Intel Xeon).", "Our DFT code, r²SCAN single point with band energies (16 atoms, 196 k-points, bands at 103 k-points): 45 s on 16 vCPUs (Intel Xeon).", "Our DFT code, r²SCAN single point with density of states (16 atoms, 98 k-points, 784-point k-mesh for the density of states): 43 s on 16 vCPUs (Intel Xeon).", "Our DFT code, r²SCAN+SOC single point with density of states (16 atoms, 98 k-points, 784-point k-mesh for the density of states): 1.8 min on 16 vCPUs (Intel Xeon).", "Together these used 95 vCPU-minutes."]}}